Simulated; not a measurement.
{"formula": "AgBiO2", "space_group": "P6_3/mmc", "property": "spin–orbit splittings at the band edges", "method": {"name": "r²SCAN with spin–orbit coupling", "program": "dft", "known_error": "In our tests on 11 semiconductors with no atom heavier than tellurium, r²SCAN's split-off energies were typically 5% under the measured ones (in Carrier and Wei, arXiv:cond-mat/0403409), while its gaps are usually too narrow, and its spin splittings have had only one test against measurement (Sakano et al., arXiv:1205.3005)."}, "notes": ["The bands, and so the gap, were made self-consistent with spin–orbit coupling, with no atom moved.", "The crystal has an inversion, which with time reversal keeps every level twofold, so no band's spins are split.", "The remaining notes are on the crystal's structure and ground state.", "r²SCAN puts Cu's and Ag's filled d levels too high, so such a compound's gap is typically 0.8 to 1.5 eV too narrow, and can close.", "With spin–orbit coupling a gap in r²SCAN is usually too narrow, so it needn't be nearer the real one than the gap without."], "caution": "The crystal's structure or ground state is in some doubt; see the notes after the results.", "values": {"r²SCAN_gap_without_the_coupling_eV": 0.96, "r²SCAN_gap_with_the_coupling_eV": 0.6, "valence_top_at": "K", "conduction_bottom_at": "Γ", "valence_spin_splitting_meV": 0, "valence_spin_splitting_coefficient_α_eV_Å": 0, "conduction_spin_splitting_meV": 0, "conduction_spin_splitting_coefficient_α_eV_Å": 0}, "structure": {"cell": {"a": 3.652, "c": 12.726}, "sites": [["Ag", "2c", "1/3", "2/3", 0.25], ["Bi", "2a", 0, 0, 0], ["O", "4f", "1/3", "2/3", 0.0882]], "relaxed_in": "r²SCAN", "starting_structure": "a calculated one from the Alexandria database"}, "ground_state": {"method": "r²SCAN", "program": "dft", "energy_above_hull_meV_per_atom": 102, "magnetic_order": "none"}, "notes_on_the_results": {"notes": ["Without the coupling, neither edge is a threefold level that lies clear of the other bands, so no split-off energy is given.", "The remaining notes are on the crystal's structure and ground state.", "Another structure of this formula, one from the Materials Project in space group P2_1/m, lies 89 meV per atom below the crystal."]}, "run_times": {"this_property": ["r²SCAN+SOC single point with band energies (8 atoms, 192 k-points, with a search for the band edges over many further k-points): 7 s on 16 vCPUs (AMD EPYC)."]}}